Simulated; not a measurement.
{"formula": "TiRh3", "space_group": "Pm-3m", "property": "relaxed structure and ground state", "method": {"name": "r²SCAN", "program": "VASP 6.6.1", "in_general": "The crystal is relaxed with density functional theory in VASP, a plane-wave PAW code, using r²SCAN, a meta-GGA functional, with spin. DFT starts from a learned potential's guess (PET-MAD or PET-OMat) where that lies near the starting structure, and from the starting structure too where the guess goes far. A few collinear magnetic orders are tried wherever a moment survives, and the relaxation keeps the starting symmetry unless such an order lowers it. All this is at 0 K, for perfectly ordered crystals, without zero-point energy, spin–orbit coupling, a Hubbard U or long-range dispersion forces. VASP gives the energies, forces and stresses, and our own optimiser moves the atoms and the cell, with the stress corrected for the finite cutoff."}, "values": {"volume_Å3_per_atom": 13.95, "density_g_per_cm3": 10.61, "formation_energy_eV_per_atom": -0.673, "cohesive_energy_eV_per_atom": 5.9, "band_gap_eV": 0.0, "magnetic_order": "none"}, "structure": {"cell": {"a": 3.821}, "sites": [["Ti", "1a", 0, 0, 0], ["Rh", "3c", 0, 0.5, 0.5]], "relaxed_in": "r²SCAN", "starting_structure": "a measured one from the Crystallography Open Database", "before_relaxation": {"space_group": "Pm-3m", "cell": {"a": 3.822}, "sites": [["Ti", "1a", 0, 0, 0], ["Rh", "3c", 0, 0.5, 0.5]]}}, "measured": ["Measured at an unlisted temperature: a = 3.822 Å (Transactions of the American Institute of Mining, Metallurgical and Petroleum Engineers 215, 976, 1959; COD 1537861). The relaxed volume is 0.1% smaller."], "notes_on_the_results": {"notes": ["Relaxed TiRh₃: space group Pm-3m, 4 atoms in the primitive cell, 13.95 Å³ per atom, 10.61 g/cm³", "Neighbours: Ti has 12 Rh at 2.70 Å [cuboctahedron]. Rh has 4 Ti at 2.70 Å and 8 Rh at 2.70 Å [cuboctahedron]. The shortest Ti–Ti distance is 3.82 Å.", "Formation energy: −0.673 eV per atom, from ω-Ti (space group P6/mmm, lower in r²SCAN than its usual form) and fcc Rh (space group Fm-3m).", "Magnetism: no moments. No lower state came from starting with parallel or opposed spins.", "Band gap (r²SCAN): none, so it is a metal. The density of states at the Fermi level, averaged over about 0.1 eV, is 0.82 per eV per atom."]}, "run_times": {"this_calculation": ["VASP, r²SCAN single point, 9 runs (light settings): from 25 s (4 atoms, 500 k-points) to 4.0 min (8 atoms, 6×6×6 k-mesh, spin-polarised) on 4 vCPUs (AMD EPYC), summing to 14 min.", "The learned potential PET-OMat, finite-difference Hessian to precondition DFT's relaxation, 2 runs (4 atoms): 6 to 7 s each on 4 vCPUs (Intel Xeon).", "VASP, r²SCAN relaxation (4 atoms, 500 k-points, 2 steps): 63 s on 4 vCPUs (AMD EPYC).", "VASP, r²SCAN relaxation (4 atoms, 2,048 k-points, 2 steps): 66 s on 16 vCPUs (AMD EPYC).", "VASP, r²SCAN single point with band energies (4 atoms, 864 k-points, bands at 85 k-points): 69 s on 4 vCPUs (AMD EPYC).", "Together these used 82 vCPU-minutes."]}}